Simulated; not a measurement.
{"material": "amorphous SiO₂/largely crystalline HfO₂ with an oxide layer of 75% Ge and 25% Y", "family": "dipole layers between amorphous silica and largely crystalline hafnia", "design": {"dopant": "Ge", "codopant": "Y", "share": 25}, "added_cations_1e14_per_cm2": {"Ge": 5.44, "Y": 1.81}, "method": "Learned potentials made this structure. NEP89 quenched the two films, and PET-MAD relaxed them, and then, with every mass set to 25 u, melted the middle of the stack at 5000 K, held it at 3200 K for 4.5 ps, cooled it to 1400 K in 9 ps and then to 100 K, and relaxed it. r²SCAN at 500 eV (PAW, Γ point, dipole correction) then relaxed it for up to 12 steps, towards 0.12 eV/Å. Atoms tagged 0 stayed where the potentials put them, and those tagged 2 moved as one body. The undoped stacks' and crystalline oxides' values were calculated beforehand in the DFT code, with the same PAW files. A threshold shift is the vacuum step of a blank, which is the same stack with a layer of HfO₂, less this stack's.", "check_against_measurements": "This method missed its check: for six elements, differences between mean shifts were 0.32 V off, where 0.25 was allowed and predicting no change gives 0.44. That supports a large change's direction, and not its size. The other quantities are unchecked. No measured shift was compared for Ge. Measured with Y alone, in other stacks: −0.14 V for 0.1 nm of its oxide, and −0.22 V for 0.7 nm (Zheng et al., IEEE Transactions on Electron Devices, 2022).", "limits": "There is no silicon channel, gate metal or fixed charge, and the layer was put at the interface by hand. The potentials have no explicit long-range electrostatics. PET-MAD's energies favour large dipoles more than r²SCAN's do, so it probably exaggerates differences between layers. The slab's free faces can set its gap. The melt's height is fixed by an assumed volume for each oxide, which the added thickness mostly repeats.", "note": "This is one small glass. Its step scatters from glass to glass by 0.6 to 1.2 V, depending on the layer, so only the mean of many is a prediction. A state's shares are as the DFT code divides it among the atoms, and another division would give other shares.", "zero_of_the_shifts": "The blank only adds HfO₂ to HfO₂, which should shift nothing, yet its vacuum step lies 0.26 ± 0.05 V from that of the stack with no layer, for an unknown cause. So the zero of these shifts is unsure by about that much, and those from the blank were mostly more negative than the measured ones. This layer's mean shift is negative from the blank and positive from the stack with no layer, so the calculation doesn't show which way it moves a threshold.", "threshold_shift_of_all_cells_V": {"mean": -0.084, "standard_error": 0.071, "cells": 126, "mean_from_the_stack_with_no_layer": 0.177}, "r2SCAN": {"vacuum_step_hafnia_less_silica_eV": -0.252, "slab_gap_eV": 3.534, "highest_filled_state_shares": {"Si": 0.0, "O": 0.94, "Hf": 0.05, "Y": 0.0, "Ge": 0.0}, "lowest_empty_state_shares": {"Si": 0.05, "O": 0.6, "Hf": 0.12, "Y": 0.03, "Ge": 0.21}, "threshold_shift_V": -1.58, "largest_force_left_eV_per_angstrom": 0.089, "dopants": {"Ge": {"effective_coordination_number": 3.92, "oxygen_bond_angstrom": 1.753, "share_of_its_oxygens_on_Si": 0.21, "share_of_its_oxygens_on_Hf": 0.53}, "Y": {"effective_coordination_number": 5.02, "oxygen_bond_angstrom": 2.292, "share_of_its_oxygens_on_Si": 0.45, "share_of_its_oxygens_on_Hf": 0.45}}, "Si_O_Si_bridges": 44, "oxygens_on_one_Si": 8, "O_O_bonds": 0}, "structure_from_the_learned_potentials": {"cell_angstrom": [10.5, 10.5, 29.0], "elements": "Si O O O O Si O Si O O O O O O O O Si O O O O Si Si O Si Si Si Si O O O O O O O O O Si O O O Si Si O O O Si O Si Si Si Si O O Si O O O O O O O Si Si O O Si Si O Si O O Hf O O O Hf O O Hf O Hf Hf Hf O O O Hf Hf Hf O O O O O O O O O O O Hf O Hf Hf O O O Hf Hf O Hf O Hf O O O O O Hf Hf O O O O O Hf O O O O Hf Hf O Hf O O O O O O O Hf Hf O O O O O O O O Y O Ge O Ge O Ge O Ge O O Ge Y Ge O", "tags": "11111001100110100000000001110111011111111100100110011011011010110000000121211111112121121212121212212222112111111121222221222111221221112222122211111111111111111111111", "positions_angstrom": [[1.403, 9.653, 11.324], [6.095, 3.656, 11.259], [7.752, 9.534, 12.423], [1.712, 8.068, 11.06], [4.129, 0.011, 10.281], [8.188, 0.898, 6.701], [1.486, 5.811, 5.052], [4.071, 0.125, 11.902], [1.516, 5.451, 12.123], [5.612, 6.841, 7.048], [10.018, 4.666, 8.311], [8.44, 3.492, 10.092], [0.241, 3.105, 11.438], [2.063, 1.444, 7.672], [9.969, 6.884, 11.679], [3.98, 1.221, 5.723], [5.26, 0.381, 6.294], [0.76, 6.857, 7.367], [5.217, 0.581, 7.894], [10.128, 4.132, 5.805], [8.543, 2.496, 7.028], [6.962, 6.324, 7.847], [1.515, 7.2, 5.961], [6.756, 0.891, 5.889], [4.861, 9.972, 9.003], [0.993, 6.618, 11.125], [9.621, 2.406, 10.47], [6.864, 1.608, 14.941], [9.312, 0.175, 5.727], [4.771, 1.514, 12.213], [7.764, 5.692, 11.517], [10.482, 6.745, 14.726], [3.102, 7.544, 6.175], [0.21, 9.522, 14.864], [4.815, 9.37, 12.646], [2.495, 10.465, 12.216], [6.275, 9.309, 9.638], [0.643, 4.162, 12.635], [8.837, 1.18, 11.189], [10.384, 1.762, 9.157], [6.66, 5.445, 9.238], [5.445, 2.939, 12.581], [1.259, 4.335, 5.765], [4.125, 8.691, 8.31], [1.288, 5.914, 9.683], [7.865, 5.227, 6.982], [2.407, 1.551, 6.042], [8.832, 9.158, 10.162], [8.938, 6.086, 12.7], [0.943, 5.465, 8.188], [9.067, 4.085, 7.06], [7.778, 9.165, 8.964], [6.561, 2.664, 13.724], [0.387, 9.993, 7.591], [8.941, 10.092, 11.547], [9.674, 4.707, 13.156], [1.448, 0.438, 5.346], [8.136, 0.684, 14.483], [4.238, 3.86, 13.11], [7.754, 7.709, 8.28], [10.472, 9.844, 12.032], [8.077, 10.421, 8.046], [7.24, 4.518, 10.5], [3.14, 3.927, 14.295], [0.643, 8.482, 5.408], [5.111, 9.277, 5.97], [0.287, 9.986, 5.968], [4.492, 8.036, 6.853], [2.027, 2.975, 5.308], [0.948, 0.635, 8.592], [1.867, 4.512, 7.268], [1.655, 3.518, 13.72], [8.518, 9.688, 22.41], [3.632, 7.71, 18.095], [4.637, 9.681, 23.896], [8.694, 2.673, 20.256], [10.406, 1.179, 19.815], [3.514, 9.8, 20.214], [0.346, 5.88, 18.785], [10.038, 4.367, 19.849], [3.579, 2.816, 15.419], [4.525, 7.897, 19.865], [0.683, 0.926, 23.507], [1.82, 8.928, 17.995], [7.403, 0.939, 22.126], [6.724, 1.117, 19.089], [9.032, 9.805, 20.024], [5.935, 0.934, 23.52], [7.332, 5.909, 18.396], [3.275, 6.172, 22.416], [10.497, 1.536, 15.455], [1.828, 9.674, 23.934], [5.822, 6.339, 19.721], [4.638, 6.176, 23.897], [6.276, 4.03, 18.827], [1.83, 6.171, 23.934], [4.805, 7.76, 15.051], [7.083, 6.188, 23.948], [1.833, 2.673, 23.933], [8.768, 6.082, 20.314], [4.688, 4.431, 21.932], [0.686, 7.924, 23.511], [4.684, 0.929, 21.935], [0.685, 4.424, 23.51], [4.815, 0.796, 19.838], [5.935, 9.398, 19.836], [4.64, 2.683, 23.889], [3.76, 4.505, 17.785], [7.657, 2.695, 18.259], [9.991, 7.738, 19.626], [5.921, 6.343, 16.914], [7.508, 9.724, 18.581], [3.399, 6.136, 20.352], [3.957, 6.48, 16.499], [9.93, 0.938, 21.923], [4.45, 1.47, 17.731], [9.935, 7.933, 21.927], [4.688, 7.924, 21.938], [9.888, 9.688, 23.881], [5.934, 4.434, 23.522], [8.521, 6.187, 22.415], [1.938, 7.421, 16.298], [7.406, 7.936, 22.13], [7.083, 2.685, 23.942], [7.08, 9.685, 23.939], [0.844, 2.884, 20.064], [4.568, 4.59, 19.788], [7.939, 7.815, 18.633], [2.157, 0.924, 22.119], [9.889, 6.182, 23.888], [9.632, 1.926, 17.972], [8.519, 2.688, 22.411], [3.274, 9.675, 22.417], [1.36, 8.199, 19.77], [10.394, 6.164, 16.73], [8.739, 4.421, 18.242], [9.932, 4.436, 21.926], [2.161, 7.923, 22.126], [7.405, 4.441, 22.131], [2.157, 4.424, 22.12], [3.957, 2.649, 20.199], [9.891, 2.684, 23.883], [5.936, 7.931, 23.524], [3.273, 2.676, 22.412], [0.275, 4.243, 16.359], [5.494, 0.698, 15.103], [1.479, 10.352, 9.867], [1.062, 0.122, 18.699], [10.458, 8.144, 17.637], [8.446, 6.375, 16.579], [3.093, 9.95, 16.546], [7.923, 6.997, 13.589], [7.137, 7.829, 15.69], [8.521, 9.818, 16.718], [1.119, 8.034, 14.819], [2.352, 8.132, 13.589], [4.068, 7.887, 13.451], [4.856, 6.821, 12.371], [4.696, 0.021, 16.512], [7.193, 2.356, 16.345], [0.318, 2.583, 16.784], [5.953, 9.44, 17.103], [3.22, 5.36, 15.015], [3.425, 2.869, 17.153], [6.648, 7.838, 11.779], [9.48, 0.112, 15.487], [1.851, 2.346, 17.57]]}, "structure_after_r2SCAN": {"cell_angstrom": [10.5, 10.5, 29.0], "elements": "Si O O O O Si O Si O O O O O O O O Si O O O O Si Si O Si Si Si Si O O O O O O O O O Si O O O Si Si O O O Si O Si Si Si Si O O Si O O O O O O O Si Si O O Si Si O Si O O Hf O O O Hf O O Hf O Hf Hf Hf O O O Hf Hf Hf O O O O O O O O O O O Hf O Hf Hf O O O Hf Hf O Hf O Hf O O O O O Hf Hf O O O O O Hf O O O O Hf Hf O Hf O O O O O O O Hf Hf O O O O O O O O Y O Ge O Ge O Ge O Ge O O Ge Y Ge O", "tags": "11111001100110100000000001110111011111111100100110011011011010110000000121211111112121121212121212212222112111111121222221222111221221112222122211111111111111111111111", "positions_angstrom": [[1.464, 9.655, 11.308], [6.159, 3.632, 11.207], [7.82, 9.553, 12.484], [1.777, 8.075, 11.022], [4.147, 0.051, 10.268], [8.188, 0.898, 6.701], [1.486, 5.811, 5.052], [4.126, 0.134, 11.896], [1.612, 5.441, 12.082], [5.612, 6.841, 7.048], [10.018, 4.666, 8.311], [8.506, 3.496, 10.083], [0.326, 3.087, 11.416], [2.063, 1.444, 7.672], [10.051, 6.866, 11.636], [3.98, 1.221, 5.723], [5.26, 0.381, 6.294], [0.76, 6.857, 7.367], [5.217, 0.581, 7.894], [10.128, 4.132, 5.805], [8.543, 2.496, 7.028], [6.962, 6.324, 7.847], [1.515, 7.2, 5.961], [6.756, 0.891, 5.889], [4.861, 9.972, 9.003], [1.079, 6.616, 11.104], [9.673, 2.407, 10.478], [7.083, 1.653, 14.866], [9.312, 0.175, 5.727], [4.842, 1.513, 12.217], [7.854, 5.667, 11.514], [10.68, 6.69, 14.654], [3.102, 7.544, 6.175], [0.327, 9.452, 14.701], [4.895, 9.376, 12.591], [2.548, 10.466, 12.21], [6.273, 9.313, 9.624], [0.754, 4.149, 12.609], [8.881, 1.183, 11.187], [10.392, 1.761, 9.142], [6.706, 5.454, 9.245], [5.534, 2.938, 12.553], [1.259, 4.335, 5.765], [4.125, 8.691, 8.31], [1.344, 5.906, 9.661], [7.865, 5.227, 6.982], [2.407, 1.551, 6.042], [8.797, 9.148, 10.193], [9.053, 6.062, 12.68], [0.943, 5.465, 8.188], [9.067, 4.085, 7.06], [7.775, 9.168, 8.968], [6.69, 2.701, 13.662], [0.387, 9.993, 7.591], [8.984, 10.105, 11.57], [9.782, 4.683, 13.127], [1.448, 0.438, 5.346], [8.419, 0.846, 14.375], [4.341, 3.89, 13.047], [7.754, 7.709, 8.28], [10.522, 9.834, 11.99], [8.077, 10.421, 8.046], [7.304, 4.515, 10.493], [3.27, 3.948, 14.255], [0.643, 8.482, 5.408], [5.111, 9.277, 5.97], [0.287, 9.986, 5.968], [4.492, 8.036, 6.853], [2.027, 2.975, 5.308], [0.948, 0.635, 8.592], [1.867, 4.512, 7.268], [1.78, 3.525, 13.689], [8.792, 9.726, 22.334], [3.856, 7.737, 18.021], [4.911, 9.719, 23.82], [8.947, 2.719, 20.168], [10.65, 1.209, 19.738], [3.77, 9.829, 20.134], [0.59, 5.904, 18.689], [10.286, 4.406, 19.777], [3.751, 2.82, 15.345], [4.773, 7.932, 19.787], [0.957, 0.964, 23.431], [2.039, 8.954, 17.914], [7.677, 0.977, 22.051], [6.971, 1.156, 19.028], [9.286, 9.844, 19.932], [6.209, 0.972, 23.445], [7.567, 5.941, 18.326], [3.549, 6.21, 22.34], [10.836, 1.426, 15.425], [2.102, 9.712, 23.858], [6.068, 6.375, 19.655], [4.912, 6.213, 23.822], [6.517, 4.065, 18.758], [2.104, 6.209, 23.859], [4.994, 7.772, 14.996], [7.357, 6.225, 23.872], [2.107, 2.71, 23.858], [9.028, 6.121, 20.237], [4.962, 4.469, 21.857], [0.96, 7.962, 23.436], [4.958, 0.967, 21.859], [0.959, 4.462, 23.434], [5.065, 0.827, 19.772], [6.194, 9.431, 19.781], [4.914, 2.721, 23.814], [4.012, 4.528, 17.706], [7.888, 2.73, 18.19], [10.222, 7.791, 19.549], [6.134, 6.382, 16.864], [7.731, 9.756, 18.514], [3.657, 6.172, 20.273], [4.173, 6.488, 16.46], [10.204, 0.976, 21.847], [4.682, 1.5, 17.647], [10.209, 7.971, 21.852], [4.962, 7.962, 21.862], [10.162, 9.726, 23.805], [6.208, 4.472, 23.447], [8.795, 6.225, 22.34], [2.136, 7.435, 16.227], [7.68, 7.974, 22.054], [7.357, 2.723, 23.867], [7.354, 9.723, 23.864], [1.075, 2.916, 19.978], [4.818, 4.623, 19.721], [8.154, 7.855, 18.559], [2.431, 0.962, 22.043], [10.163, 6.22, 23.813], [9.837, 1.906, 17.88], [8.793, 2.726, 22.336], [3.548, 9.713, 22.341], [1.595, 8.22, 19.685], [10.598, 6.132, 16.666], [8.982, 4.448, 18.162], [10.206, 4.474, 21.851], [2.435, 7.96, 22.05], [7.679, 4.479, 22.056], [2.431, 4.461, 22.045], [4.211, 2.684, 20.134], [10.165, 2.722, 23.807], [6.21, 7.969, 23.449], [3.547, 2.714, 22.336], [0.431, 4.206, 16.256], [5.762, 0.676, 15.031], [1.516, 10.36, 9.852], [1.308, 0.158, 18.624], [10.666, 8.191, 17.558], [8.666, 6.403, 16.525], [3.311, 9.969, 16.438], [8.069, 6.997, 13.561], [7.346, 7.865, 15.657], [8.66, 9.803, 16.549], [1.29, 8.001, 14.753], [2.508, 8.077, 13.511], [4.224, 7.88, 13.418], [5.023, 6.825, 12.331], [4.911, 0.046, 16.436], [7.393, 2.394, 16.274], [0.543, 2.556, 16.709], [6.138, 9.468, 17.086], [3.366, 5.373, 14.984], [3.65, 2.892, 17.085], [6.794, 7.835, 11.768], [9.685, 0.107, 15.378], [2.068, 2.43, 17.535]]}, "run_times": ["melt and quench of 2 cells with the learned potential PET-MAD, 64 runs (167 atoms): 2,322 to 6,673 s each on 4 vCPUs (AMD EPYC, Intel Xeon).", "r²SCAN relaxation, 127 runs (167 atoms): 107 to 737 s each on 16 vCPUs (AMD EPYC, Intel Xeon).", "HSE06 single point, 4 runs (167 atoms): 471 to 529 s each on 16 vCPUs (AMD EPYC)."]}